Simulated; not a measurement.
{"formula": "Sr2Au6Si3", "space_group": "P-62m", "property": "plasma frequency and Fermi velocity", "method": {"name": "r²SCAN", "program": "The DFT code and BoltzTraP2 26.3.1", "known_error": "In our tests on 28 metals, its plasma frequencies missed the measured ones by 13% in the median and were mostly too high, most of all in the magnets Fe and FeSn, at 1.7 and 2.6 times the measured."}, "notes": ["BoltzTraP2 interpolated the bands from 209 irreducible k-points. The sums over the Fermi surface are at 300 K, without spin–orbit coupling. The plasma frequency is Drude's, unscreened. All electrons are taken to have one mean free path λ, which isn't calculated. Correlations that make electrons heavier are left out."], "values": {"plasma_frequency_eV": 4.13, "rms_fermi_velocity_1e5_m_per_s": 5.46, "resistivity_times_mean_free_path_1e-16_ohm_m2": 18.0, "lowest_plasma_frequency_eV": 3.53, "highest_plasma_frequency_eV": 5.13, "resistivity_times_mean_free_path_along_best_axis_1e-16_ohm_m2": 12.0, "resistivity_times_mean_free_path_along_worst_axis_1e-16_ohm_m2": 23.9}, "structure": {"cell": {"a": 7.71, "c": 4.439}, "sites": [["Sr", "2c", "1/3", "2/3", 0], ["Au", "3f", 0.2115, 0, 0], ["Au", "3g", 0.6696, 0, 0.5], ["Si", "3g", 0.347, 0, 0.5]], "relaxed_in": "r²SCAN", "starting_structure": "a calculated one from the Alexandria database"}, "ground_state": {"method": "r²SCAN", "program": "dft", "energy_above_hull_meV_per_atom": 33, "magnetic_order": "none"}, "notes_on_the_results": {"notes": ["The plasma frequency is 3.53 eV in the ab plane and 5.13 along c, with a root mean square of 4.13. On their own k-mesh, these sums have 0.45 states per eV and atom at the Fermi level.", "The resistivity times λ is 23.9 × 10⁻¹⁶ Ω m² in the ab plane and 12.0 along c, with a harmonic mean of 18.0."]}, "run_times": {"this_property": ["r²SCAN single point with band energies (11 atoms, 225 k-points, bands at 42 k-points): 28 s on 4 vCPUs (AMD EPYC).", "r²SCAN single point with band energies, 4 runs (11 atoms, 225 k-points): from 11 s (bands at 96 k-points) to 25 s (bands at 320 k-points) on 16 vCPUs (AMD EPYC), summing to 71 s.", "BoltzTraP2, band interpolation and Boltzmann transport, 3 runs (11 atoms): from 9 s (7 bands, 209 irreducible k-points) to 10 s (7 bands, 96 irreducible k-points) on 4 vCPUs (AMD EPYC), summing to 29 s.", "Together these used 23 vCPU-minutes."]}}